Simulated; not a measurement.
{"formula": "BaRuO4F", "space_group": "P-1", "property": "altermagnetism and spin splitting", "method": {"name": "r²SCAN", "program": "dft", "known_error": "Its classing of a given order agreed with a second analysis for all 137 antiferromagnets in our tests, so it is as sure as the calculated order and structure."}, "notes": ["In the calculated order, spins are opposed in all of the Ru–Ru pairs at 4.31 Å and in none at 4.33 Å. The real crystal's pattern can be another.", "The remaining notes are on the crystal's structure and ground state.", "r²SCAN can choose the wrong magnetic order, or give one to a crystal that really has none."], "caution": "The crystal's structure or ground state is in some doubt; see the notes after the results.", "structure": {"cell": {"a": 4.772, "b": 7.15, "c": 7.769, "alpha": 67.46, "beta": 72.46, "gamma": 89.09}, "sites": [["Ba", "2i", 0.1389, 0.3552, 0.2463], ["Ru", "2i", 0.3764, 0.1463, 0.7382], ["O", "2i", 0.11, 0.9438, 0.8411], ["O", "2i", 0.2245, 0.3512, 0.6008], ["O", "2i", 0.3172, 0.9181, 0.4093], ["O", "2i", 0.497, 0.7783, 0.1118], ["F", "2i", 0.3027, 0.5777, 0.8748]], "relaxed_in": "r²SCAN", "starting_structure": "a calculated one from the Alexandria database"}, "values": {"is_altermagnet": false, "largest_spin_moment_within_a_sphere_μB": 0.36}, "ground_state": {"method": "r²SCAN", "program": "dft", "energy_above_hull_meV_per_atom": 71, "magnetic_order": "antiferromagnetic"}, "notes_on_the_results": {"notes": ["It isn't an altermagnet, since a translation takes one spin's atoms to the other's, which makes the two spins' bands the same at every k-point. None of the orders that were searched is one.", "The remaining notes are on the crystal's structure and ground state.", "The crystal's relaxation began in space group C2/m with 14 atoms in the primitive cell, and didn't keep that symmetry.", "Without a U, the gap in r²SCAN of a compound with moments on an open d shell can be several times too narrow.", "The ground state leaves out spin–orbit coupling, which is strong on Ru, and can change or remove the moments, and with them the order and any gap."]}}